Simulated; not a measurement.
{"formula": "LaPO4", "space_group": "P6_222", "property": "Seebeck coefficient against doping and temperature", "of": {"carriers": "holes"}, "method": {"name": "Boltzmann equation at a constant relaxation time, on HSE06's bands with spin–orbit coupling, as our own script fitted them to its levels and r²SCAN's", "program": "The DFT code and BoltzTraP2 26.3.1", "known_error": "In our only tests with gaps over 1 eV in r²SCAN, on three oxides and TiCoSb, whose gaps reach 2.2 eV, it fell short of all 14 measured coefficients, typically by a third."}, "notes": ["BoltzTraP2 interpolated the bands from 79 k-points that symmetry leaves distinct, and misses further points near the edges by about 3 meV.", "Each mass is that of one parabolic band with as many holes and the same conductivity or Seebeck coefficient.", "The values without an axis are for grains of all orientations side by side.", "While one sign of carrier conducts, the coefficient depends on how the relaxation time changes with energy, and not on its length. The second set of values has scattering in proportion to the density of states, which in doped crystals missed measurements by more, nearly always falling short, and sometimes had the wrong sign.", "Doping only moves the Fermi level in the static crystal's bands, which is crude at 10²¹ per cm³. Phonon drag and polarons are left out, and whether the crystal can be so doped or so heated isn't calculated.", "The remaining notes are on the crystal's structure and ground state.", "A real form can lie above another if it is made at high pressure or temperature. DFT can also misrank two forms, as r²SCAN puts rutile above anatase, and hcp Co above bcc.", "The gap in r²SCAN is typically 20 to 30% too narrow, by our tests."], "caution": "Some of these results are doubtful; see the notes after them.", "structure": {"cell": {"a": 7.239, "c": 6.464}, "sites": [["La", "3c", 0.5, 0, 0], ["P", "3d", 0.5, 0, 0.5], ["O", "12k", 0.136, 0.4477, 0.3121]], "relaxed_in": "r²SCAN", "starting_structure": "a calculated one from the Materials Project"}, "values": {"seebeck_coefficient_microvolt_per_K": null}, "ground_state": {"method": "r²SCAN", "program": "dft", "energy_above_hull_meV_per_atom": 36, "magnetic_order": "none"}, "notes_on_the_results": {"notes": ["The fit to HSE06's levels misses by more than our check allows. So the figures are only a guide, and aren't counted as this crystal's values.", "The holes are so heavy that they may hop rather than move in bands, which the calculation assumes.", "The bands are r²SCAN's, corrected by a fit to HSE06's own levels at 48 k-points. Near the edges the fit misses a point that is left out of it by about 213 meV, on average.", "The bands have a gap of 7.15 eV, against a gap of 5.52 eV in r²SCAN with spin–orbit coupling. HSE06 places f bands only roughly, so these results would be unreliable if the narrow f bands of La lay near a band edge, which this calculation doesn't tell.", "Within 0.3 eV of their top, the valence bands have maxima at Γ (one valley), at L (3 valleys, 0.06 eV lower), at A (one valley, in one spin–orbit branch, 0.08 eV lower), at a point near k = (0, 0, 0.27) (2 valleys, in one spin–orbit branch, 0.14 eV lower) and further off at other points. Here k is in the reciprocal axes of the conventional cell. Near the conduction band's bottom the fit misses one of HSE06's own levels by 345 meV. Valleys with a barrier of under 15 meV between them count as one. Where the coupling parts the spins, a valley that is named for a point may lie beside it.", "The highest power factor is sought among the dopings of 10¹⁷ to 10²¹ per cm³ that give the coefficient the carriers' own sign, and leave the Fermi level within 0.5 eV of the gap. At 600 and 900 K it is still rising at one of those limits.", "The remaining notes are on the crystal's structure and ground state.", "The crystal lies 36 meV per atom above another structure of this formula, a measured one (COD 9001647) in space group P2_1/c."]}, "run_times": {"this_property": ["r²SCAN+SOC single point with band energies, 5 runs (18 atoms, 4×4×4 k-mesh): from 28 s (bands at 39 k-points) to 73 s (bands at 36 k-points) on 16 vCPUs, summing to 3.4 min.", "Gaussian-process model of a hybrid's correction to the bands, 5 runs: 1 to 3 s each on 4 vCPUs (AMD EPYC), summing to 10 s.", "HSE06+SOC single point with band energies, 4 runs (18 atoms, 3×3×3 k-mesh, light settings): from 2.7 min to 4.8 min (both of those: bands at 9 k-points) on 32 vCPUs (Intel Xeon), summing to 15 min.", "BoltzTraP2, band interpolation and Boltzmann transport (18 atoms, 56 bands, 79 irreducible k-points): 9 s on 4 vCPUs (AMD EPYC).", "BoltzTraP2, band interpolation and search for valleys (18 atoms, 56 bands, 79 irreducible k-points): 3 s on 4 vCPUs (AMD EPYC).", "Together these used 8.9 vCPU-hours."]}}